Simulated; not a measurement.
{"formula": "ScZr2ZnO", "space_group": "P4/mmm", "property": "plasma frequency and Fermi velocity", "method": {"name": "r²SCAN", "program": "The DFT code and BoltzTraP2 26.3.1", "known_error": "In our tests on 28 metals, its plasma frequencies missed the measured ones by 13% in the median and were mostly too high, most of all in the magnets Fe and FeSn, at 1.7 and 2.6 times the measured."}, "notes": ["BoltzTraP2 interpolated the bands from 231 irreducible k-points. The sums over the Fermi surface are at 300 K, without spin–orbit coupling. The plasma frequency is Drude's, unscreened. All electrons are taken to have one mean free path λ, which isn't calculated. Correlations that make electrons heavier are left out."], "values": {"plasma_frequency_eV": 3.5, "rms_fermi_velocity_1e5_m_per_s": 3.7, "resistivity_times_mean_free_path_1e-16_ohm_m2": 16.2, "lowest_plasma_frequency_eV": 3.25, "highest_plasma_frequency_eV": 3.97, "resistivity_times_mean_free_path_along_best_axis_1e-16_ohm_m2": 12.5, "resistivity_times_mean_free_path_along_worst_axis_1e-16_ohm_m2": 18.9}, "structure": {"cell": {"a": 4.441, "c": 4.278}, "sites": [["Sc", "1a", 0, 0, 0], ["Zr", "2e", 0, 0.5, 0.5], ["Zn", "1c", 0.5, 0.5, 0], ["O", "1b", 0, 0, 0.5]], "relaxed_in": "r²SCAN", "starting_structure": "a calculated one from the Alexandria database"}, "ground_state": {"method": "r²SCAN", "program": "dft", "energy_above_hull_meV_per_atom": 135, "magnetic_order": "none"}, "notes_on_the_results": {"notes": ["The plasma frequency is 3.25 eV in the ab plane and 3.97 along c, with a root mean square of 3.50. On their own k-mesh, these sums have 0.58 states per eV and atom at the Fermi level.", "The resistivity times λ is 18.9 × 10⁻¹⁶ Ω m² in the ab plane and 12.5 along c, with a harmonic mean of 16.2."]}, "run_times": {"this_property": ["r²SCAN single point with band energies, 3 runs (5 atoms, 588 k-points): from 11 s (bands at 100 k-points) to 14 s (bands at 231 k-points) on 4 vCPUs (AMD EPYC), summing to 37 s.", "BoltzTraP2, band interpolation and Boltzmann transport, 2 runs (5 atoms, 4 bands): 6 s (100 irreducible k-points) and 7 s (231 irreducible k-points) on 4 vCPUs (AMD EPYC).", "Together these used 3.3 vCPU-minutes."]}}